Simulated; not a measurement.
{"case": "Y in place of Ni at the interface of NiSi₀.₅Ge₀.₅(10-1) on Si₀.₅Ge₀.₅(111)", "method": "The results below are calculated by density functional theory, and not measured. Each follows the name of its functional. The learned potential PET-MAD relaxed 243 starting structures. From its lowest and undistorted sites, r²SCAN in our DFT code (PAW, 500 eV, Gaussian smearing of 0.1 eV) relaxed 23 to 0.02 eV/Å on a shifted 3×3 k-mesh, and gave the listed sites' values on 6×5. The slab has a dipole correction. Its two ends are held, at the distance that PET-MAD's relaxation or else the clean cell gave, unless r²SCAN's stress across it was over 0.3 GPa and so reset that. HSE06, also in our DFT code, ran on the whole cell at r²SCAN's structures. Its value is its difference from r²SCAN on 3×3, added to r²SCAN's. Taking that on 2×2 instead moves the energies and shifts that are given by up to 0.04 eV. For 3 of HSE06's sites our DFT code warned that a state with a gap or unpaired electrons might lie lower, which wasn't pursued. Band edges are the bulk crystal's in the same functional, placed in the cell by the potential at its atoms. For the lower density, only each region's lowest site, and any undistorted rival of a distorted one, were relaxed again by r²SCAN in a wider cell, with spin where they had it and values on 3×3. The meshes leave a change of under about 0.03 eV between the densities unresolved. A site has spin only where a moment is given. Nothing has spin–orbit coupling.", "check_against_measurements": "This method failed its check against measurements: r²SCAN missed 14 segregation and partition energies at silicides and germanides by 0.46 eV (root mean square), against 0.28 eV for guessing zero, though nearly all of those rest on one study each and about half weren't at equilibrium. Its shifts at the lowest site missed 22 measured changes in the effective barrier, mostly at unknown densities of dopant, by 0.26 eV, against 0.29 eV for guessing no change, and had the right sign for only 11 of the 15 that were 0.1 eV or more. No measurement tested the segregation energy from the semiconductor's interior, which site is lowest, the barriers themselves, or any value in HSE06 or at the lower density.", "numerical_checks": "In 24 cases at contacts, r²SCAN single points in VASP came within 0.08 eV of our DFT code's for one segregation energy each and any shift, and a finer k-mesh moved those by up to 0.04 eV. A longer search found no lower site for that energy but for a form of Se in Si that only a dense sheet can take. A slab thinner by a fifth moved four dopants' energies at one contact by up to 0.07 eV from the semiconductor's interior and 0.13 eV from the metal's.", "limits": "This is one ordered interface at 0 K, with one dopant atom in each cell. It has no steps, dislocations, vacancies, clusters or second phases, which can dominate a real sample, and nothing tests whether so much of the dopant would dissolve.", "interface": "Calculated figures here are r²SCAN's, unless another method is named. NiSi₀.₅Ge₀.₅ (MnP type, with a = 5.21, b = 3.38 and c = 5.72 Å before straining) is laid with its (10-1) face on Si₀.₅Ge₀.₅(111), and its [1 0 1] direction along the semiconductor's [0 −1 1]. The semiconductor has r²SCAN's own lattice, and the contact is strained to fit it, by +1.4% along that direction and +0.5% across it. That leaves it under a mean tension of 2.2 GPa, which a relaxed film lacks. That stress lowers a dopant's energy inside the contact by about 0.07 eV for each 5 Å³ that it adds, and does the opposite for one that shrinks the crystal. This orientation was picked because it fits a small cell, and needn't be the one in which a real film grows. The SiGe is an ordered stand-in for the random alloy, in which every atom has two Si and two Ge neighbours. The contact's Si and Ge are ordered too. The Si₀.₅Ge₀.₅ ends in a plane of 2 Ge and 2 Si. The next plane has 2 Si and 2 Ge, and the one over it 4 Ni and 2 Ge. At the interface, 2 Si and 1 Ge lie off the contact's own sites, and are counted with it. The bonds from the semiconductor to the contact, up to 1.2 times the sum of the covalent radii, are 2 Ge–Ge of 2.40 to 2.42 Å and 2 Si–Si of 2.38 to 2.44 Å. The slab has 30 Å of the semiconductor under 16 Å of the contact. The contact's far face is held on the strained crystal's sites, and is bare. Hydrogen closes every bond of the semiconductor's far face. The learned potential PET-MAD searched over where each crystal ends and how the two lie, with single atoms of Ni and Si added or removed, and r²SCAN relaxed 10 of its lowest structures. The lowest of those was taken. Short anneals with that potential then found no lower arrangement of the same atoms. The search may have missed a lower structure, and kept only abrupt ones, so any mixing or further reaction of the two crystals is left out. The structure wasn't compared with a measured one.", "definitions": "The segregation energy is that of the cell with Y on the lowest site found at the interface, less that with it on the lowest found in one side's interior, both in place of Ni. It is negative where the dopant prefers the interface, which reaches from about 3.2 Å under the boundary to 3.6 Å over it. The boundary is the height at which Si₀.₅Ge₀.₅, below, meets NiSi₀.₅Ge₀.₅. The energies in sites count from that lowest site at the interface. Every cell is neutral and has one dopant, so in an interior too the dopants form a sheet. Its carriers can pass to the other side, 1 to 2 nm away, so that reference isn't a bulk crystal's at a set Fermi level. The shift is the doped cell's barrier for electrons less the clean cell's, from the electrostatic potential at the deep atoms of each side, so that it includes any band bending in the first 1 to 2 nm. The barrier for holes changes by as much the other way. A barrier lies between the Fermi level and a band edge of bulk Si₀.₅Ge₀.₅, and is negative where the Fermi level is in that band. Y was also tried in place of Ge or Si or as an interstitial, with DFT only where the potential put that near the lowest. Sites that replace different atoms are compared at the chemical potentials that the crystals Si, Ge and Ni₂SiGe set.", "warnings": ["Some of these results are doubtful; see the notes after them."], "dopant_density_in_1e14_per_cm2": 1.88, "segregation_energy_eV": {"from the interior of NiSi₀.₅Ge₀.₅": {"r2SCAN": -2.05, "HSE06": -2.12}}, "electron_barrier_shift_eV": {"r2SCAN": -0.1, "HSE06": -0.13}, "lowest_site_at_the_interface": {"relaxed_in": "r2SCAN", "place": "the second atomic layer of NiSi₀.₅Ge₀.₅", "sort": "in place of Ni", "height_over_the_boundary_A": 1.5, "neighbours": "6 Si at 2.73 to 3.35 Å, 5 Ge at 2.78 to 3.49 Å and 2 Ni at 3.35 to 3.53 Å", "replaces_atom": 105, "moved_off_that_site_A": 1.1}, "barriers_eV": {"r2SCAN": {"clean": {"for electrons": 0.35, "for holes": 0.25}, "doped": {"for electrons": 0.25, "for holes": 0.35}}, "HSE06": {"clean": {"for electrons": 0.48, "for holes": 0.44}, "doped": {"for electrons": 0.35, "for holes": 0.57}}}, "at_a_lower_density_in_r2SCAN": {"dopant_density_in_1e14_per_cm2": 0.94, "segregation_energy_eV": {"from the interior of NiSi₀.₅Ge₀.₅": -3.09}, "electron_barrier_shift_eV": -0.05, "neighbours_at_the_interface": "6 Si at 2.79 to 3.24 Å, 6 Ge at 2.84 to 3.44 Å and 2 Ni at 3.40 to 3.45 Å"}, "over_all_sorts_of_site_in_r2SCAN": {"lowest_sort": {"at the interface": "as an interstitial", "inside Si₀.₅Ge₀.₅": "in place of Si", "inside NiSi₀.₅Ge₀.₅": "in place of Ge"}, "segregation_energy_eV": {"from the interior of Si₀.₅Ge₀.₅": -3.0, "from the interior of NiSi₀.₅Ge₀.₅": -1.25}, "electron_barrier_shift_eV": -0.28}, "sites": [{"relaxed_in": "r2SCAN", "place": "the interior of Si₀.₅Ge₀.₅", "sort": "in place of Si", "height_over_the_boundary_A": -13.4, "neighbours": "4 Si at 2.69 to 3.43 Å and 5 Ge at 2.71 to 3.36 Å", "replaces_atom": 40, "moved_off_that_site_A": 1.3, "counts_as_the_interface": false, "energy_eV": {"r2SCAN": 2.87}, "raises_the_upper_ends_levels_against_the_lowers_by_eV": {"r2SCAN": -0.3}}, {"relaxed_in": "r2SCAN", "place": "the interface", "sort": "as an interstitial", "height_over_the_boundary_A": 0.5, "neighbours": "2 Ni at 2.69 to 3.13 Å, 4 Ge at 2.86 to 3.40 Å and 5 Si at 2.91 to 3.40 Å", "largest_move_of_another_atom_A": 0.8, "counts_as_the_interface": true, "energy_eV": {"r2SCAN": -0.13, "HSE06": -0.18}, "electron_barrier_shift_eV": {"r2SCAN": -0.28, "HSE06": -0.35}}, {"relaxed_in": "r2SCAN", "place": "the first atomic layer of NiSi₀.₅Ge₀.₅", "sort": "in place of Ge", "height_over_the_boundary_A": 0.7, "neighbours": "4 Ge at 2.75 to 3.44 Å, 3 Ni at 2.75 to 3.43 Å and 5 Si at 2.95 to 3.23 Å", "replaces_atom": 88, "moved_off_that_site_A": 1.0, "largest_move_of_another_atom_A": 1.1, "counts_as_the_interface": true, "energy_eV": {"r2SCAN": -0.08}, "electron_barrier_shift_eV": {"r2SCAN": -0.13}}, {"relaxed_in": "r2SCAN", "place": "the second atomic layer of NiSi₀.₅Ge₀.₅", "sort": "in place of Ni", "height_over_the_boundary_A": 1.4, "neighbours": "4 Ge at 2.82 to 3.45 Å, 1 Ni at 2.88 Å and 5 Si at 2.91 to 3.09 Å", "replaces_atom": 104, "moved_off_that_site_A": 1.2, "largest_move_of_another_atom_A": 1.4, "counts_as_the_interface": true, "energy_eV": {"r2SCAN": 0.3}, "electron_barrier_shift_eV": {"r2SCAN": -0.02}}, {"relaxed_in": "r2SCAN", "place": "the second atomic layer of NiSi₀.₅Ge₀.₅", "sort": "in place of Ni", "height_over_the_boundary_A": 1.5, "neighbours": "6 Si at 2.73 to 3.35 Å, 5 Ge at 2.78 to 3.49 Å and 2 Ni at 3.35 to 3.53 Å", "replaces_atom": 105, "moved_off_that_site_A": 1.1, "counts_as_the_interface": true, "energy_eV": {"r2SCAN": 0.0, "HSE06": 0.0}, "electron_barrier_shift_eV": {"r2SCAN": -0.1, "HSE06": -0.13}}, {"relaxed_in": "r2SCAN", "place": "the second atomic layer of NiSi₀.₅Ge₀.₅", "sort": "in place of Ni", "height_over_the_boundary_A": 1.7, "neighbours": "6 Ge at 2.80 to 3.22 Å, 3 Si at 2.92 to 3.23 Å and 2 Ni at 3.29 to 3.33 Å", "replaces_atom": 92, "moved_off_that_site_A": 1.2, "largest_move_of_another_atom_A": 1.6, "counts_as_the_interface": true, "energy_eV": {"r2SCAN": 0.28}, "electron_barrier_shift_eV": {"r2SCAN": 0.2}}, {"relaxed_in": "r2SCAN", "place": "the second atomic layer of NiSi₀.₅Ge₀.₅", "sort": "in place of Ni", "height_over_the_boundary_A": 1.8, "neighbours": "6 Ge at 2.79 to 3.13 Å, 2 Si at 2.88 to 2.89 Å and 3 Ni at 3.20 to 3.52 Å", "replaces_atom": 92, "moved_off_that_site_A": 1.1, "largest_move_of_another_atom_A": 1.5, "counts_as_the_interface": true, "energy_eV": {"r2SCAN": 0.19}, "electron_barrier_shift_eV": {"r2SCAN": 0.12}}, {"relaxed_in": "r2SCAN", "place": "the interior of NiSi₀.₅Ge₀.₅", "sort": "in place of Ni", "height_over_the_boundary_A": 8.3, "neighbours": "3 Si at 2.83 to 2.97 Å, 5 Ge at 2.86 to 3.41 Å and 6 Ni at 2.91 to 3.30 Å", "replaces_atom": 116, "moved_off_that_site_A": 0.8, "largest_move_of_another_atom_A": 1.3, "counts_as_the_interface": false, "energy_eV": {"r2SCAN": 2.05, "HSE06": 2.12}}, {"relaxed_in": "r2SCAN", "place": "the interior of NiSi₀.₅Ge₀.₅", "sort": "in place of Ge", "height_over_the_boundary_A": 8.8, "neighbours": "7 Ni at 2.60 to 3.17 Å, 4 Ge at 2.93 to 3.42 Å and 4 Si at 3.09 to 3.12 Å", "replaces_atom": 117, "counts_as_the_interface": false, "energy_eV": {"r2SCAN": 1.29}}, {"relaxed_in": "r2SCAN", "place": "the interior of NiSi₀.₅Ge₀.₅", "sort": "in place of Ge", "height_over_the_boundary_A": 10.1, "neighbours": "7 Ni at 2.60 to 3.17 Å, 4 Ge at 2.95 to 3.43 Å and 4 Si at 3.05 to 3.11 Å", "replaces_atom": 123, "counts_as_the_interface": false, "energy_eV": {"r2SCAN": 1.12}}], "change_in_an_electrons_potential_energy": {"about": "In r²SCAN, with the dopant on that lowest site: the median over the other atoms in slices of 4 Å, against the deep atoms of Si₀.₅Ge₀.₅.", "height_over_the_boundary_A": [-30, -26, -22, -18, -14, -10, -6, -2, 2, 6, 10, 14, 16], "eV": [0.0, 0.0, 0.0, 0.0, 0.0, 0.0, 0.0, -0.04, 0.24, 0.11, 0.1, 0.1, 0.09]}, "structures": {"about": "Cartesian positions in Å, both relaxed in r²SCAN. The doped one has the lowest site at the interface, and began from PET-MAD's relaxed structure. Atoms count from 1.", "cell": [[0.0, 6.7959, 0.0], [-7.8472, 0.0, 0.0], [0.0, 0.0, 61.7188]], "boundary_z": 38.8, "held_atoms": [1, 2, 3, 4, 13, 14, 15, 16, 25, 26, 27, 28, 126, 127, 128, 129, 130, 131, 132, 133, 145, 146, 147, 148, 149, 150, 151, 152], "clean": ["Si -3.906 2.321 8.062", "Ge -1.944 1.154 8.769", "Ge -1.944 5.625 8.037", "Si -3.906 4.532 8.863", "Si -3.904 4.570 11.219", "Ge -1.942 3.422 11.992", "Ge -1.942 1.106 11.210", "Si -3.903 6.789 12.037", "Si -3.902 0.033 14.403", "Ge -1.940 5.692 15.195", "Ge -1.940 3.374 14.430", "Si -3.901 2.250 15.237", "Si -7.829 2.321 8.062", "Ge -5.868 1.154 8.769", "Ge -5.868 5.625 8.037", "Si -7.829 4.532 8.863", "Si -7.827 4.570 11.219", "Ge -5.865 3.422 11.992", "Ge -5.865 1.106 11.210", "Si -7.827 6.789 12.037", "Si -7.825 0.033 14.403", "Ge -5.863 5.692 15.195", "Ge -5.864 3.374 14.430", "Si -7.825 2.250 15.237", "H -3.906 2.386 6.569", "H -1.944 5.560 6.500", "H -7.829 2.386 6.569", "H -5.867 5.560 6.500", "Si -3.900 2.293 17.605", "Ge -1.938 1.160 18.400", "Ge -1.938 5.640 17.634", "Si -3.900 4.512 18.438", "Si -3.898 4.554 20.808", "Ge -1.935 3.423 21.605", "Ge -1.936 1.108 20.837", "Si -3.897 6.775 21.639", "Si -3.896 0.022 24.008", "Ge -1.933 5.687 24.804", "Ge -1.933 3.370 24.044", "Si -3.894 2.240 24.847", "Si -3.891 2.283 27.218", "Ge -1.930 1.147 28.023", "Ge -1.931 5.635 27.240", "Si -3.897 4.510 28.033", "Si -3.898 4.558 30.398", "Ge -1.944 3.420 31.182", "Ge -1.926 1.091 30.467", "Si -3.894 6.763 31.275", "Si -3.888 0.005 33.658", "Ge -1.907 5.667 34.411", "Ge -1.955 3.369 33.606", "Si -3.898 2.238 34.457", "Si -7.823 2.293 17.605", "Ge -5.861 1.160 18.401", "Ge -5.861 5.640 17.634", "Si -7.823 4.512 18.437", "Si -7.821 4.554 20.807", "Ge -5.859 3.422 21.607", "Ge -5.859 1.108 20.838", "Si -7.821 6.775 21.637", "Si -7.820 0.023 24.006", "Ge -5.859 5.688 24.803", "Ge -5.857 3.370 24.046", "Si -7.819 2.240 24.847", "Si -7.817 2.281 27.219", "Ge -5.852 1.153 28.017", "Ge -5.859 5.638 27.238", "Si -7.817 4.505 28.041", "Si -7.816 4.548 30.409", "Ge -5.849 3.424 31.203", "Ge -5.847 1.101 30.457", "Si -7.800 6.758 31.264", "Si -7.788 0.004 33.639", "Ge -5.835 5.655 34.498", "Ge -5.850 3.370 33.639", "Si 0.010 2.257 34.374", "Si -3.887 2.290 36.835", "Ge -1.939 1.128 37.555", "Ge -1.864 5.598 36.844", "Si -3.779 4.477 37.743", "Si -3.250 4.398 40.062", "Ge -1.366 1.008 39.908", "Si -0.017 2.304 36.712", "Ge -5.905 1.178 37.484", "Ge -5.824 5.570 36.982", "Si -7.809 4.441 37.780", "Si -0.032 4.397 40.213", "Ge -6.777 1.083 39.715", "Ni -7.041 1.016 43.625", "Ni -2.861 2.677 43.672", "Ni -1.629 2.956 41.282", "Ni -5.666 0.993 41.605", "Si -1.393 1.013 42.777", "Ge -4.016 2.609 41.501", "Si -7.208 2.757 42.037", "Ge -4.613 1.006 43.746", "Ni -5.162 2.776 45.259", "Ni -1.363 1.008 45.104", "Si -4.884 1.009 46.758", "Ge -7.519 2.696 45.303", "Si -2.892 2.709 45.951", "Ni -6.908 4.399 43.721", "Ni -2.855 6.140 43.669", "Ni -1.629 5.855 41.274", "Ni -5.728 4.419 41.356", "Si -1.311 4.407 43.018", "Ge -4.003 6.200 41.497", "Si -7.222 6.054 42.050", "Ge -4.546 4.410 43.537", "Ni -5.162 6.037 45.263", "Ni -1.386 4.408 45.219", "Si -4.858 4.407 46.818", "Ge -7.516 6.117 45.295", "Si -2.891 6.105 45.949", "Ni -2.613 1.008 47.487", "Ni -6.414 2.699 47.554", "Ge -0.268 1.008 47.418", "Ni -6.165 1.009 51.337", "Ni -2.096 2.706 51.377", "Ni -0.865 2.705 49.052", "Ni -4.913 1.009 49.025", "Si -0.564 1.009 50.609", "Ge -3.216 2.701 49.153", "Si -6.453 2.704 49.809", "Ge -3.811 1.009 51.281", "Ni -1.909 1.009 55.179", "Ni -5.703 2.708 55.219", "Ni -4.457 2.708 52.899", "Ni -0.663 1.009 52.860", "Si -4.171 1.009 54.442", "Ge -6.812 2.708 52.979", "Si -2.195 2.708 53.636", "Ge -7.401 1.009 55.099", "Ni -2.597 4.407 47.527", "Ni -6.414 6.115 47.555", "Ge -0.247 4.408 47.432", "Ni -6.166 4.407 51.332", "Ni -2.096 6.108 51.377", "Ni -0.865 6.108 49.052", "Ni -4.912 4.407 49.046", "Si -0.570 4.407 50.609", "Ge -3.217 6.112 49.153", "Si -6.453 6.110 49.809", "Ge -3.807 4.407 51.290", "Ni -1.909 4.407 55.179", "Ni -5.703 6.106 55.219", "Ni -4.457 6.106 52.899", "Ni -0.663 4.407 52.860", "Si -4.171 4.407 54.442", "Ge -6.812 6.106 52.979", "Si -2.195 6.106 53.636", "Ge -7.401 4.407 55.099"], "doped": ["Si -3.906 2.321 7.995", "Ge -1.944 1.154 8.702", "Ge -1.944 5.625 7.970", "Si -3.906 4.532 8.796", "Si -3.900 4.564 11.152", "Ge -1.937 3.415 11.924", "Ge -1.938 1.100 11.143", "Si -3.899 6.782 11.969", "Si -3.894 0.021 14.336", "Ge -1.932 5.679 15.127", "Ge -1.932 3.362 14.362", "Si -3.893 2.238 15.169", "Si -7.829 2.321 7.995", "Ge -5.868 1.154 8.702", "Ge -5.868 5.625 7.970", "Si -7.829 4.532 8.795", "Si -7.823 4.564 11.151", "Ge -5.861 3.415 11.924", "Ge -5.861 1.100 11.143", "Si -7.822 6.782 11.969", "Si -7.818 0.021 14.336", "Ge -5.855 5.679 15.127", "Ge -5.856 3.362 14.362", "Si -7.817 2.237 15.169", "H -3.906 2.386 6.502", "H -1.944 5.560 6.433", "H -7.829 2.386 6.502", "H -5.867 5.560 6.433", "Si -3.889 2.275 17.537", "Ge -1.926 1.141 18.332", "Ge -1.926 5.622 17.566", "Si -3.888 4.493 18.369", "Si -3.883 4.531 20.739", "Ge -1.920 3.398 21.537", "Ge -1.921 1.085 20.768", "Si -3.882 6.751 21.570", "Si -3.877 -0.007 23.939", "Ge -1.914 5.657 24.735", "Ge -1.914 3.341 23.975", "Si -3.874 2.210 24.779", "Si -3.868 2.248 27.151", "Ge -1.907 1.110 27.957", "Ge -1.909 5.599 27.171", "Si -3.875 4.475 27.965", "Si -3.874 4.519 30.329", "Ge -1.918 3.381 31.110", "Ge -1.900 1.049 30.403", "Si -3.870 6.723 31.210", "Si -3.860 -0.037 33.596", "Ge -1.880 5.620 34.336", "Ge -1.924 3.321 33.533", "Si -3.864 2.199 34.397", "Si -7.812 2.275 17.537", "Ge -5.850 1.141 18.332", "Ge -5.850 5.622 17.565", "Si -7.811 4.493 18.369", "Si -7.806 4.530 20.739", "Ge -5.844 3.398 21.539", "Ge -5.844 1.084 20.769", "Si -7.806 6.751 21.568", "Si -7.802 -0.007 23.936", "Ge -5.840 5.658 24.732", "Ge -5.838 3.340 23.978", "Si -7.800 2.208 24.778", "Si -7.796 2.245 27.150", "Ge -5.830 1.115 27.945", "Ge -5.836 5.601 27.166", "Si -7.794 4.468 27.969", "Si -7.790 4.505 30.336", "Ge -5.824 3.380 31.130", "Ge -5.821 1.058 30.384", "Si -7.770 6.711 31.195", "Si -7.755 -0.053 33.570", "Ge -5.800 5.586 34.425", "Ge -5.821 3.309 33.564", "Si 0.037 2.199 34.296", "Si -3.860 2.270 36.778", "Ge -1.914 1.118 37.520", "Ge -1.834 5.600 36.770", "Si -3.707 4.447 37.724", "Si -2.900 4.396 40.047", "Ge -1.328 0.998 39.873", "Si 0.009 2.255 36.625", "Ge -5.878 1.176 37.442", "Ge -5.787 5.560 36.938", "Si -7.813 4.381 37.695", "Si -0.574 4.203 40.083", "Ge -6.758 0.775 39.636", "Ni -6.957 1.136 43.711", "Ni -2.866 2.701 43.721", "Ni -1.703 2.731 41.394", "Ni -5.664 0.994 41.571", "Si -1.326 1.003 42.879", "Ge -4.003 2.637 41.483", "Si -7.285 2.720 41.941", "Ge -4.575 1.014 43.733", "Ni -5.146 2.805 45.215", "Ni -1.356 1.010 45.164", "Si -4.884 1.014 46.737", "Ge -7.519 2.746 45.345", "Si -2.890 2.733 45.967", "Ni -6.903 4.348 43.632", "Ni -2.828 6.125 43.726", "Ni -1.559 5.960 41.335", "Y -5.744 4.684 40.313", "Si -1.330 4.369 42.995", "Ge -3.843 6.281 41.560", "Si -7.274 6.176 42.268", "Ge -4.558 4.423 43.385", "Ni -5.133 6.017 45.236", "Ni -1.374 4.431 45.211", "Si -4.841 4.405 46.814", "Ge -7.483 6.111 45.262", "Si -2.883 6.102 45.978", "Ni -2.613 1.021 47.489", "Ni -6.395 2.705 47.545", "Ge -0.260 1.013 47.412", "Ni -6.166 1.010 51.335", "Ni -2.099 2.710 51.378", "Ni -0.868 2.705 49.060", "Ni -4.914 1.013 49.010", "Si -0.565 1.013 50.610", "Ge -3.218 2.704 49.157", "Si -6.452 2.706 49.804", "Ge -3.812 1.011 51.284", "Ni -1.909 1.009 55.179", "Ni -5.703 2.708 55.219", "Ni -4.457 2.708 52.899", "Ni -0.663 1.009 52.860", "Si -4.171 1.009 54.442", "Ge -6.812 2.708 52.979", "Si -2.195 2.708 53.637", "Ge -7.401 1.009 55.100", "Ni -2.590 4.413 47.542", "Ni -6.397 6.122 47.540", "Ge -0.240 4.416 47.445", "Ni -6.166 4.409 51.333", "Ni -2.097 6.109 51.375", "Ni -0.865 6.116 49.056", "Ni -4.915 4.411 49.043", "Si -0.568 4.409 50.607", "Ge -3.218 6.121 49.158", "Si -6.448 6.112 49.802", "Ge -3.808 4.409 51.288", "Ni -1.909 4.407 55.179", "Ni -5.703 6.106 55.219", "Ni -4.457 6.106 52.899", "Ni -0.663 4.407 52.860", "Si -4.171 4.407 54.442", "Ge -6.812 6.106 52.979", "Si -2.195 6.106 53.637", "Ge -7.401 4.407 55.100"]}, "notes_on_the_results": {"warnings": ["At the interface r²SCAN puts Y 0.13 eV lower as an interstitial, so the main values aren't those of its lowest site.", "On some of the other sites r²SCAN's Fermi level reaches a band edge, which limits their shifts.", "The cell is so narrow that on a main site, in r²SCAN, Y presses one of its neighbours to 2.33 Å from one of its copy's, against 3.22 Å in the clean cell. So the results may be far from a lone dopant's.", "Inside NiSi₀.₅Ge₀.₅, r²SCAN puts Y 0.94 eV lower in place of Ge, so the main value from there isn't counted from its lowest site.", "In r²SCAN the segregation energy from NiSi₀.₅Ge₀.₅ changes by −1.04 eV at the lower density, so the main value isn't a lone dopant's."]}, "run_times": ["r²SCAN relaxation in our DFT code, 43 runs (152 to 153 atoms): 261 to 996 s each on 16 vCPUs (AMD EPYC, Intel Xeon).", "search of the dopant's sites with the learned potential PET-MAD (152 atoms): 567 s on 16 vCPUs (Intel Xeon).", "r²SCAN single point in our DFT code, 23 runs (2 to 153 atoms): 5 to 564 s each on 16 vCPUs (AMD EPYC).", "HSE06 single point in our DFT code, 4 runs (152 to 153 atoms): 400 to 688 s each on 60 vCPUs (Intel Xeon).", "HSE06 single point in our DFT code, 4 runs (152 to 153 atoms): 202 to 220 s each on 32 vCPUs (AMD EPYC).", "HSE06 single point in our DFT code, 2 runs (2 atoms): 6 to 7 s each on 16 vCPUs (AMD EPYC).", "HSE06 single point in our DFT code (8 atoms): 109 s on 16 vCPUs (AMD EPYC).", "r²SCAN relaxation in our DFT code, 4 runs (304 atoms): 370 to 923 s each on 32 vCPUs (AMD EPYC).", "r²SCAN single point in our DFT code, 3 runs (304 atoms): 423 to 643 s each on 32 vCPUs (AMD EPYC).", "r²SCAN band edges of a bulk crystal in our DFT code, 2 runs (4 atoms): 8 to 9 s each on 16 vCPUs (AMD EPYC).", "HSE06 band edges of a bulk crystal in our DFT code (4 atoms): 20 s on 16 vCPUs (AMD EPYC)."]}